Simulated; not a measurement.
{"formula": "Hf(H2PO4)(PO4)·2H2O", "space_group": "P2_1", "property": "second-order optical susceptibility", "method": {"name": "r²SCAN perturbation theory to third order, for the electrons at low frequency with the ions held, on the structure from r²SCAN+rVV10", "program": "The DFT code, with our own scripts for the figures over directions", "known_error": "In our tests on 17 crystals with gaps over 1.5 eV in r²SCAN, a main entry was typically 15% from the one measured with infrared light and at worst 3 times it, in NaNO₂, and small entries were far rougher."}, "notes": ["The response has local fields but no excitons, and keeps r²SCAN's own gap, which is about 6.1 eV on its k-mesh, though a mesh can miss the band edges.", "d is half of χ⁽²⁾, in Voigt's notation with x along a, y along b and z normal to both. Symmetry, and Kleinman's at low frequency, gives the entries that aren't listed, and all change sign in the inverted crystal.", "A powder's d is Kurtz and Perry's root mean square over orientations, which ignores phase matching. The largest d is a size, without its sign.", "Miller's ratio is the powder's d over the cube of the mean linear susceptibility.", "The groups that contain hydrogen are held in one orientation here. In a real crystal such groups often turn or are disordered, which can average their share of the effect away.", "The values leave out spin–orbit coupling.", "The remaining notes are on the crystal's structure and ground state.", "The gap in r²SCAN+rVV10 is typically 20 to 30% too narrow, by our tests."], "structure": {"cell": {"a": 5.355, "b": 6.568, "c": 12.217, "beta": 100.97}, "sites": [["Hf", "2a", 0.1819, -0.0028, 0.3701], ["H", "2a", -0.0567, 0.1453, 0.9717], ["H", "2a", 0.0057, 0.0756, 0.0953], ["H", "2a", 0.1091, 0.4045, 0.1289], ["H", "2a", 0.168, 0.5719, 0.2223], ["H", "2a", 0.3554, 0.074, 0.0399], ["H", "2a", 0.5158, 0.9059, 0.8141], ["P", "2a", 0.2453, 0.4961, 0.4421], ["P", "2a", 0.3802, 0.5879, 0.8069], ["O", "2a", 0.0827, 0.5003, 0.5322], ["O", "2a", 0.1129, 0.5022, 0.7727], ["O", "2a", 0.0661, 0.1637, 0.0418], ["O", "2a", 0.1855, 0.6821, 0.3651], ["O", "2a", 0.186, 0.3077, 0.3689], ["O", "2a", 0.2131, 0.5244, 0.1529], ["O", "2a", 0.3548, 0.8238, 0.7952], ["O", "2a", 0.4655, 0.5287, 0.9324], ["O", "2a", 0.4298, 0.0042, 0.259], ["O", "2a", 0.4733, -0.0029, 0.5027]], "relaxed_in": "r²SCAN+rVV10", "starting_structure": "a calculated one from the Materials Project"}, "values": {"powder_d_pm_per_V": 0.13, "largest_d_with_pump_and_harmonic_polarised_alike_pm_per_V": 0.27, "light_polarised_for_that_d": "along b", "d_pm_per_V": {"d22": -0.27, "d16": 0.13, "d23": -0.05, "d14": -0.02}, "refractive_indices_for_light_polarised": {"along z": 1.547, "along b": 1.556, "along a": 1.599}, "miller_ratio_pm_per_V": 0.043}, "ground_state": {"method": "r²SCAN+rVV10", "program": "dft", "energy_above_hull_meV_per_atom": 12, "magnetic_order": "none"}, "run_times": {"this_property": ["r²SCAN DFPT Raman tensors and χ⁽²⁾ with their ground state (38 atoms, 18 k-points, 40-point k-mesh for the density and further k-points of its own for the field's response): 3.2 min on 16 vCPUs (Intel Xeon)."]}}